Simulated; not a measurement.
{"formula": "SbI3Cl8", "space_group": "P-1", "property": "spin–orbit splittings at the band edges", "method": {"name": "r²SCAN with spin–orbit coupling", "program": "dft", "known_error": "In our tests on 11 semiconductors with no atom heavier than tellurium, r²SCAN's split-off energies were typically 5% under the measured ones (in Carrier and Wei, arXiv:cond-mat/0403409), while its gaps are usually too narrow, and its spin splittings have had only one test against measurement (Sakano et al., arXiv:1205.3005)."}, "notes": ["The bands, and so the gap, were made self-consistent with spin–orbit coupling, with no atom moved.", "The crystal has an inversion, which with time reversal keeps every level twofold, so no band's spins are split.", "Coordinates of k are in the reciprocal axes of the conventional cell.", "The remaining notes are on the crystal's structure and ground state.", "The gap of a halide in r²SCAN+rVV10 is typically 25 to 35% too narrow, by our tests."], "values": {"r²SCAN_gap_without_the_coupling_eV": 1.39, "r²SCAN_gap_with_the_coupling_eV": 1.35, "valence_top_at": "near k = (0.25, −0.08, 0.04)", "conduction_bottom_at": "near k = (0.1, 0.04, 0.13)", "valence_spin_splitting_meV": 0, "valence_spin_splitting_coefficient_α_eV_Å": 0, "conduction_spin_splitting_meV": 0, "conduction_spin_splitting_coefficient_α_eV_Å": 0}, "structure": {"cell": {"a": 7.024, "b": 7.021, "c": 7.689, "alpha": 88.47, "beta": 82.91, "gamma": 82.08}, "sites": [["Sb", "1a", 0, 0, 0], ["I", "1g", 0, 0.5, 0.5], ["I", "2i", 0.3428, 0.2669, 0.3263], ["Cl", "2i", 0.114, 0.9662, 0.6997], ["Cl", "2i", 0.1711, 0.2819, 0.0099], ["Cl", "2i", 0.2789, 0.7927, 0.0698], ["Cl", "2i", 0.5011, 0.2548, 0.5814]], "relaxed_in": "r²SCAN+rVV10", "starting_structure": "a measured one from the Crystallography Open Database"}, "ground_state": {"method": "r²SCAN+rVV10", "program": "dft", "energy_above_hull_meV_per_atom": 0, "magnetic_order": "none"}, "notes_on_the_results": {"notes": ["Without the coupling, neither edge is a threefold level that lies clear of the other bands, so no split-off energy is given."]}, "run_times": {"this_property": ["r²SCAN single point (12 atoms, 30 k-points): 11 s on 4 vCPUs (Intel Xeon).", "r²SCAN single point (12 atoms, 120 k-points): 9 s on 16 vCPUs (AMD EPYC).", "r²SCAN single point with band energies, 2 runs (12 atoms, 30 k-points): 8 s (bands at 52 k-points) and 15 s (bands at 110 k-points) on 16 vCPUs (AMD EPYC).", "r²SCAN single point with band energies (12 atoms, 30 k-points, bands at 30 k-points): 19 s on 4 vCPUs (AMD EPYC).", "r²SCAN+SOC single point with band energies (12 atoms, 30 k-points, with a search for the band edges over many further k-points): 15 s on 16 vCPUs (AMD EPYC).", "Together these used 15 vCPU-minutes."]}}